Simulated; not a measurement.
{"formula": "Ba2Ge", "space_group": "Pnma", "property": "point defect", "of": {"defect": "interstitial Ge"}, "method": {"name": "HSE06 supercell at one k-point, with the atoms held where r²SCAN left them after a search in PBEsol, and corrected for its size, with a higher spin's energy counted from its closed shell's by a second code", "program": "VASP 6.6.1, with our DFT code for the band gap and the permittivities, our DFT code for the step to the valence-band top, our DFT code for the energy of a higher spin against its closed shell, and pydefect 0.10.1 for the correction", "known_error": "This sort of defect wasn't checked systematically, but donors' levels deeper than 0.1 eV were 0.3 eV from measured ones on average, and anion vacancies' 0.5 eV. Any check of this hybrid's levels against measurement, here or in the notes, used r²SCAN's step from the supercell's highest filled level to the valence-band top. None was repeated with the hybrid's own step, which is used here. That step is calculated in our DFT code, and is taken to be the same in VASP. None of those checks against measurement had a state whose energy was counted from its closed shell's by a second code, as one is here."}, "notes": ["Charges from +4 to −2 were calculated, in a supercell of 48 atoms whose images lie 13.2 Å apart. There, at one mean-value k-point, away from Γ, VASP relaxed 30 defect structures with PBEsol, and then, with r²SCAN, the best at each charge that the defect held. A relaxation stops, often at its first step in the second functional, once it is predicted to gain under 4 meV more in the first or 8 meV in the second, and that gain is counted. One that runs out of steps may have up to 50 meV left. The size correction (after Kumagai and Oba) uses a static permittivity of 25 to 38 by axis, from our DFT code's perturbation theory with r²SCAN. That functional gives this crystal a direct gap of only 0.19 eV, so the permittivity is a rough one, from a coarse k-mesh that avoids the points of high symmetry."], "caution": "The crystal's structure or ground state is in some doubt; see the notes after the results.", "values": {"host_band_gap_eV": 0.31, "stable_charges": [1, 0, -1], "transition_levels": [{"charges": "+1/0", "above_valence_band_eV": 0.06, "below_conduction_band_eV": 0.25}, {"charges": "0/-1", "above_valence_band_eV": 0.28, "below_conduction_band_eV": 0.04}]}, "structure": {"cell": {"a": 8.485, "b": 5.443, "c": 10.143}, "sites": [["Ba", "4c", 0.0173, 0.25, 0.1716], ["Ba", "4c", 0.1466, 0.25, 0.5846], ["Ge", "4c", 0.2491, 0.25, 0.9017]], "relaxed_in": "r²SCAN", "starting_structure": "a measured one from the Crystallography Open Database"}, "ground_state": {"method": "r²SCAN", "program": "our DFT code", "energy_above_hull_meV_per_atom": 0, "magnetic_order": "none"}, "notes_on_the_results": {"notes": ["VASP then ran HSE06 on five of the defect's structures and on the perfect cell, with the atoms held. Those are the states that were stable in r²SCAN or might become so, and the hybrid hasn't tested any other charge. The valence-band top is the perfect cell's highest level, moved by HSE06's own step from its k-point to the true top, and the gap of 0.3 eV is HSE06's by our DFT code. The step from the perfect cell's highest filled level to the valence-band top is 0.38 eV, by two HSE06 runs in our DFT code on r²SCAN's structures: the perfect supercell at its one k-point, and the crystal's own cell on a k-mesh. Having only one k-point shifts that level, usually downwards through the exact exchange, and counting the step from it cancels that error.", "As the Fermi level rises through the gap, the defect's charge goes from +1 to 0, then −1. (+1/0) lies 0.06 eV above the valence-band top and 0.25 eV below the conduction-band bottom. (0/−1) lies 0.28 eV above the valence-band top and 0.04 eV below the conduction-band bottom.", "At a charge of +1, with one unpaired electron and 38% of the atoms' spin on one Ge, it has 2 Ge at 2.48 to 2.63 Å. At a charge of 0, with two unpaired electrons and 40% of the atoms' spin on two Ge, it has 1 Ge at 2.37 Å, and one Ge atom has moved 1.0 Å away from it. At a charge of −1, with one unpaired electron and 48% of the atoms' spin on two Ge, it has 1 Ge at 2.42 Å, and one Ge atom has moved 1.0 Å away from it.", "Where a closed shell's last filled and first empty orbitals lay close in energy and were at least partly localised, our DFT code relaxed it in r²SCAN both without spin and as a triplet. For the charge of 0, where they lay 0.20 eV apart, the triplet was then relaxed in VASP too, and there it lies 0.09 eV lower than the closed shell, and so takes its place. So the spin at 0 is unsure in r²SCAN. Our DFT code then ran HSE06 on both spins, each held at its own structure in r²SCAN. The higher spin's energy is VASP's for the closed shell plus our DFT code's difference, and its atoms' spins are our DFT code's, by Hirshfeld's partition. In HSE06 the triplet at 0 is 0.08 eV lower than the closed shell, and takes its place. That is too near for HSE06 to settle the spin. No state with opposed spins and no net moment was sought.", "Each charge's spin was chosen at a k-point that splits degenerate levels, and in PBEsol unless another came close there or a triplet was run as above, so a higher one may be the true one. Only its likeliest places were calculated, so a lower one may have been missed. Only the nearest neighbours are listed, so longer bonds may be left out.", "The charge 0 is stable by only 0.11 eV, which is within this method's error, so it may not be stable at all. The level (+1/0) lies so near the valence-band top that the charge +1 may not be stable. The level (0/−1) lies so near the conduction-band bottom that the charge −1 may not be stable.", "The remaining notes are on the crystal's structure and ground state.", "In r²SCAN, a gap as narrow as this crystal's is often half the real one, or less."]}, "run_times": {"this_property": ["Our DFT code, r²SCAN single point, 2 runs (12 atoms): 12 s (24 k-points) and 19 s (90 k-points) on 4 vCPUs (AMD EPYC).", "Our DFT code, HSE06 single point with band energies, 2 runs (12 atoms, 32 k-points): 1.9 min (bands at 2 k-points) and 2.0 min (bands at 4 k-points) on 32 vCPUs (AMD EPYC).", "Our DFT code, r²SCAN single point with band energies (12 atoms, 54 k-points, bands at 4 k-points): 17 s on 4 vCPUs (AMD EPYC).", "Our DFT code, r²SCAN DFPT permittivity and Born charges with their ground state (12 atoms, 24 k-points): 3.1 min on 16 vCPUs (AMD EPYC).", "Our DFT code, r²SCAN DFPT Γ-point phonons with their ground state (12 atoms, 24 k-points): 9.8 min on 16 vCPUs (AMD EPYC).", "pydefect, finite-size charge corrections, 31 runs: 2 to 4 s each on 4 vCPUs (AMD EPYC), summing to 72 s.", "Our DFT code, r²SCAN relaxation of a supercell's atoms, to compare its spins, 2 runs (49 atoms, 1 k-point): 90 s (2 steps) and 5.9 min (spin-polarised, 6 steps) on 4 vCPUs (Intel Xeon).", "Our DFT code, HSE06 single point of a supercell, to compare its spins, 2 runs (49 atoms, 1 k-point): 4.3 min and 7.8 min (spin-polarised) on 4 vCPUs (Intel Xeon).", "Our DFT code, HSE06 single point of the perfect supercell for the step to the valence-band top (48 atoms, 1 k-point): 29 s on 16 vCPUs (Intel Xeon).", "Our DFT code, HSE06 single point with band edges for the step to the valence-band top (12 atoms, 45 k-points): 29 s on 16 vCPUs (Intel Xeon).", "Its runs, timed or not, include those on the perfect crystal, and the semilocal search for the defect's structures."]}}